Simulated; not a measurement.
{"formula": "CuGaOS", "space_group": "P2_1/c", "property": "point defect", "of": {"defect": "S on O's site"}, "method": {"name": "DD-RSH-CAM supercell at one k-point, with the atoms held where r²SCAN left them after a search in PBEsol, and corrected for its size", "program": "VASP 6.6.1, with our DFT code for the band gap and the permittivities, and pydefect 0.10.1 for the correction"}, "notes": ["Those differ slightly, which adds to the error of any difference between the runs, and can by itself fail a check.", "Charges from +2 to −2 were calculated, in a supercell of 64 atoms whose images lie 10.5 Å apart. There, at one mean-value k-point, away from Γ, VASP relaxed 15 defect structures with PBEsol, and then, with r²SCAN, the best at each charge that the defect held. A relaxation stops, often at its first step in the second functional, once it is predicted to gain under 4 meV more in the first or 8 meV in the second, and that gain is counted. One that runs out of steps may have up to 50 meV left. The size correction (after Kumagai and Oba) uses a static permittivity of 8.4 to 11.0 by axis, from our DFT code's perturbation theory with r²SCAN. That functional gives this crystal a direct gap of only 0.44 eV, so the permittivity is a rough one, from a coarse k-mesh that avoids the points of high symmetry.", "An electron that might trap itself beside it wasn't sought. Only the nearest neighbours are listed, so longer bonds may be left out.", "The remaining notes are on the crystal's structure and ground state.", "r²SCAN puts Cu's and Ag's filled d levels too high, so such a compound's gap is typically 0.6 to 1.1 eV too narrow, and can close."], "structure": {"cell": {"a": 8.685, "b": 5.255, "c": 5.884, "beta": 86.36}, "sites": [["Cu", "4e", 0.0231, 0.2452, 0.4938], ["Ga", "4e", 0.3911, 0.0846, 0.6725], ["O", "4e", 0.468, 0.1907, 0.3785], ["S", "4e", 0.1461, 0.5139, 0.2384]], "relaxed_in": "r²SCAN", "starting_structure": "a calculated one from the Open Quantum Materials Database"}, "values": {"host_band_gap_eV": 2.11, "stable_charges": [0], "transition_levels": []}, "ground_state": {"method": "r²SCAN", "program": "our DFT code", "energy_above_hull_meV_per_atom": 90, "magnetic_order": "none"}, "notes_on_the_results": {"notes": ["VASP then ran DD-RSH-CAM on one of the defect's structures and on the perfect cell, with the atoms held. Those are the states that were stable in r²SCAN or might become so, and the hybrid hasn't tested any other charge. The valence-band top is the perfect cell's highest level, moved by r²SCAN's step from its k-point to the true top, and the gap of 2.1 eV is DD-RSH-CAM's by our DFT code. DD-RSH-CAM's share of exact exchange falls from 100% at short range to 16% at long range, which is the inverse of the crystal's electronic permittivity, and is half way between at 0.4 Å. In our tests DD-RSH-CAM gives Cu₂O its measured gap, but makes those of CuCl, CuBr and CuI 0.5 to 0.8 eV too wide.", "The defect is neutral at every Fermi level, with no level found in the gap. No positive state was found to be stable in the gap. No negative state was found to be stable in the gap.", "Counting from the valence-band top, the study from r²SCAN's energies, in HSE06's gap of 1.3 eV, has no level in the gap.", "At a charge of 0, it has 3 Ga at 2.24 to 2.31 Å, where O had 3 Ga at 1.85 to 1.91 Å, and lies 0.7 Å off the site."], "on_the_method": {"known_error": "This sort of defect wasn't checked systematically, but donors' levels deeper than 0.1 eV were 0.4 eV from measured ones on average, and anion vacancies' 0.2 eV."}}, "run_times": {"this_property": ["Our DFT code, r²SCAN DFPT permittivity and Born charges with their ground state (16 atoms, 150 k-points, further k-points of its own for the field's response): 2.3 min on 16 vCPUs (AMD EPYC).", "Our DFT code, RPA@r²SCAN dielectric matrix at one q-point with its ground state (16 atoms, 2 k-points, 1,118 empty bands, 150 eV screening cutoff): 47 s on 16 vCPUs (Intel Xeon).", "Our DFT code, DD-RSH-CAM single point (16 atoms, 75 k-points): 3.2 min on 16 vCPUs (Intel Xeon).", "Our DFT code, r²SCAN single point (16 atoms, 36 k-points): 6 s on 4 vCPUs (AMD EPYC 9R45).", "Our DFT code, HSE06 single point (16 atoms, 75 k-points): 1.7 min on 16 vCPUs (Intel Xeon).", "Our DFT code, r²SCAN single point with band energies (16 atoms, 80 k-points, bands at 4 k-points): 20 s on 4 vCPUs (Intel Xeon).", "Our DFT code, r²SCAN DFPT permittivity and Born charges with their ground state (16 atoms, 32 k-points): 90 s on 16 vCPUs (AMD EPYC).", "Our DFT code, r²SCAN DFPT Γ-point phonons with their ground state (16 atoms, 32 k-points): 19 min on 16 vCPUs (Intel Xeon).", "pydefect, finite-size charge corrections, 12 runs: 2 to 5 s each on 4 vCPUs (AMD EPYC), summing to 37 s.", "Its runs, timed or not, include those on the perfect crystal, and the semilocal search for the defect's structures."]}}